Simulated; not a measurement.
{"formula": "BiInS2", "space_group": "P2", "property": "Bader charges", "method": {"name": "r²SCAN+rVV10, with Bader's analysis of the density", "program": "our DFT code", "known_error": "In our tests on over 100 crystals, our DFT code's and VASP's mean charges of an element differed by 0.01 e in the median, and by about 0.3 e at most, in perchlorates, where our DFT code's match a calculation with all the electrons."}, "notes": ["A Bader charge is not an oxidation state: in a salt it's usually smaller, and in an alloy it also counts how the atoms share the space.", "Our own script averages the atoms' charges, and gives any maximum of the density on a bond between two like atoms of a non-metal or metalloid to those atoms.", "Electrons between the atoms, as in an electride, count as an atom's unless the density has a maximum there.", "The values leave out spin–orbit coupling."], "values": {"mean_charges_e": {"Bi": 0.53, "In": 1.43, "S": -0.98}, "mean_basin_volumes_Å3": {"Bi": 33.1, "In": 14.7, "S": 26.1}}, "structure": {"cell": {"a": 6.675, "b": 3.641, "c": 8.308, "beta": 97.6}, "sites": [["Bi", "2e", 0.2347, 0, 0.4992], ["In", "1a", 0, 0.3099, 0], ["In", "1c", 0.5, 0.8221, 0], ["S", "2e", 0.1978, 0.819, 0.1793], ["S", "2e", 0.299, 0.3124, 0.8247]], "relaxed_in": "r²SCAN+rVV10", "starting_structure": "a calculated one from the Alexandria database"}, "ground_state": {"method": "r²SCAN+rVV10", "program": "our DFT code", "energy_above_hull_meV_per_atom": 49, "magnetic_order": "none"}, "notes_on_the_results": {"notes": ["The remaining notes are on the crystal's structure and ground state.", "Another structure of this formula, one from Alexandria in space group P2_1/m, lies 19 meV per atom below the crystal.", "Spin–orbit coupling takes the ground state's density of states at the Fermi level from 0.13 to 0.23 per eV per atom."]}, "run_times": {"this_property": ["Our DFT code, r²SCAN+rVV10 single point with Bader charges (8 atoms, 440 k-points): 15 s on 16 vCPUs (AMD EPYC)."]}}